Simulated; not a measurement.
{"formula": "CsRb3K2Sb2", "space_group": "P3m1", "property": "band gap", "method": {"name": "HSE06, without phonons or spin–orbit coupling, but for the values that name the coupling", "program": "dft", "known_error": "In our tests on 27 semiconductors to which it gave under 1 eV, HSE06 missed the measured gap by 0.2 eV on average."}, "notes": ["The change that spin–orbit coupling makes to the gap is from HSE06 made self-consistent with it.", "In our tests on 16 gaps under 4 eV, HSE06 with the coupling was 0.2 eV narrower than measured on average, and it can be 1 eV narrower in an ionic crystal."], "structure": {"cell": {"a": 6.142, "c": 11.407}, "sites": [["Cs", "1a", 0, 0, 0], ["Rb", "1a", 0, 0, 0.3309], ["Rb", "1b", "1/3", "2/3", 0.4976], ["Rb", "1b", "1/3", "2/3", 0.829], ["K", "1c", "2/3", "1/3", 0.1709], ["K", "1c", "2/3", "1/3", 0.6562], ["Sb", "1a", 0, 0, 0.6598], ["Sb", "1b", "1/3", "2/3", 0.1686]], "relaxed_in": "r²SCAN+rVV10", "starting_structure": "a calculated one from the Open Quantum Materials Database"}, "values": {"band_gap_eV": 0.79, "gap_type": "indirect", "valence_top_at": "M", "conduction_bottom_at": "Γ", "least_direct_gap_eV": 0.89, "least_direct_gap_at": "Γ", "band_gap_with_spin_orbit_eV": 0.71, "gap_type_with_spin_orbit": "direct, or nearly so", "least_direct_gap_with_spin_orbit_eV": 0.71}, "ground_state": {"method": "r²SCAN+rVV10", "program": "dft", "energy_above_hull_meV_per_atom": 19, "band_gap_eV": 0.56, "band_gap_with_spin_orbit_eV": 0.5, "magnetic_order": "none"}, "run_times": {"this_property": ["HSE06 single point with band energies, 2 runs (8 atoms): 18 s (18 k-points, bands at 1 k-point) and 57 s (75 k-points, bands at 5 k-points) on 16 vCPUs (Intel Xeon).", "HSE06+SOC single point with band energies (8 atoms, 18 k-points, bands at 1 k-point): 2.1 min on 16 vCPUs (Intel Xeon).", "Together these used 54 vCPU-minutes."]}}